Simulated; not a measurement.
{"formula": "La2Pt", "space_group": "Cmc2_1", "property": "Bader charges", "method": {"name": "r²SCAN, with Bader's analysis of the density", "program": "our DFT code", "known_error": "In our tests on over 100 crystals, our DFT code's and VASP's mean charges of an element differed by 0.01 e in the median, and by about 0.3 e at most, in perchlorates, where our DFT code's match a calculation with all the electrons."}, "notes": ["Sites are numbered by element in the order of the structure's list, and are given only where an element's atoms differ by 0.05 e or more.", "A Bader charge is not an oxidation state: in a salt it's usually smaller, and in an alloy it also counts how the atoms share the space.", "Our own script averages the atoms' charges, and gives any maximum of the density on a bond between two like atoms of a non-metal or metalloid to those atoms.", "Electrons between the atoms, as in an electride, count as an atom's unless the density has a maximum there.", "The values leave out spin–orbit coupling."], "caution": "The crystal's structure or ground state is in some doubt; see the notes after the results.", "structure": {"cell": {"a": 3.995, "b": 12.662, "c": 7.151}, "sites": [["La", "4a", 0, 0.0127, 0], ["La", "4a", 0, 0.2836, 0.2066], ["Pt", "4a", 0, 0.384, 0.7767]], "relaxed_in": "r²SCAN", "starting_structure": "a calculated one from the Alexandria database"}, "values": {"mean_charges_e": {"La": 1.04, "Pt": -2.09}, "charges_of_unlike_sites_e": {"La1": 0.97, "La2": 1.12}, "mean_basin_volumes_Å3": {"La": 27.7, "Pt": 35.1}}, "ground_state": {"method": "r²SCAN", "program": "our DFT code", "energy_above_hull_meV_per_atom": 37, "magnetic_order": "none"}, "notes_on_the_results": {"notes": ["The remaining notes are on the crystal's structure and ground state.", "Another structure of this formula, one built by analogy with a form of Gd₂Pt, in space group Pnma, lies 21 meV per atom below the crystal."]}, "run_times": {"this_property": ["Our DFT code, r²SCAN single point with Bader charges (6 atoms, 540 k-points): 38 s on 4 vCPUs (AMD EPYC)."]}}